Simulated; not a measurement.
{"formula": "LaYTe3", "space_group": "Cmcm", "property": "point defect", "of": {"defect": "La vacancy"}, "method": {"name": "r²SCAN+rVV10 supercell at one k-point, searched from several starting structures in PBEsol, corrected for its size, and set against HSE06's band edges", "program": "VASP 6.6.1, with our DFT code for the band edges and the permittivity, and pydefect 0.10.1 for the correction", "known_error": "This sort of defect wasn't checked systematically, but donors' levels deeper than 0.1 eV were 0.4 eV from measured ones on average, and anion vacancies' 0.6 eV, and localised holes were up to 0.8 eV too deep; formation energies were 0.5 eV off for Schottky and Frenkel pairs, nearly all in halides, and a like calculation of neutral oxygen vacancies was 0.8 eV off."}, "notes": ["Charges from +1 to −3 were calculated, in a supercell of 50 atoms whose images lie 10.9 Å apart. There, at one mean-value k-point, away from Γ, VASP relaxed 30 defect structures with PBEsol, and then, with r²SCAN+rVV10, the best at each charge that the defect held. A relaxation stops, often at its first step in the second functional, once it is predicted to gain under 4 meV more in the first or 8 meV in the second, and that gain is counted. One that runs out of steps may have up to 50 meV left. The size correction (after Kumagai and Oba) uses a static permittivity of 17 to 20 by axis.", "The remaining notes are on the crystal's structure and ground state.", "With spin–orbit coupling a gap in r²SCAN+rVV10 is usually too narrow, so it needn't be nearer the real one than the gap without."], "caution": "Some of these results are doubtful; see the notes after them.", "structure": {"cell": {"a": 4.362, "b": 14.216, "c": 10.85}, "sites": [["La", "4c", 0, 0.25, 0.25], ["Y", "4a", 0, 0, 0], ["Te", "4c", 0, 0.9134, 0.25], ["Te", "8f", 0, 0.3549, 0.562]], "relaxed_in": "r²SCAN+rVV10", "starting_structure": "a calculated one from the Alexandria database"}, "values": {"host_band_gap_eV": 0.57, "stable_charges": [0, -1, -2, -3], "further_charges_may_be_stable": true, "transition_levels": [{"charges": "0/-1", "above_valence_band_eV": null, "below_conduction_band_eV": null}, {"charges": "-1/-2", "above_valence_band_eV": null, "below_conduction_band_eV": null}, {"charges": "-2/-3", "above_valence_band_eV": 0.54, "below_conduction_band_eV": 0.03, "kind": "hole localised at the defect"}], "formation_energy_with_fermi_level_at_valence_band_top_eV": {"+1": 2.9, "0": null, "-1": 2.28, "-2": 2.52, "-3": 3.05}, "formation_energy_with_fermi_level_in_mid_gap_eV": 1.95, "growth_for_these_energies": {"favours_the_defect": "most", "chemical_potentials_from_elements_at_0_K_eV": {"La": -4.06}, "in_equilibrium_with": ["solid Y₂Te₃ from the Materials Project", "solid La₃YTe₆ (structure by analogy)", "solid La₆Te₁₁ from our own calculations"]}, "opposite_growth": {"chemical_potentials_from_elements_at_0_K_eV": {"La": -2.13}, "in_equilibrium_with": ["solid Y₂Te₃ from the Materials Project", "solid La₃YTe₆ (structure by analogy)", "solid Y₃Te₄ (structure by analogy)"], "adds_to_formation_energy_eV": 1.93}, "unpaired_electrons": {"-1": 0, "-2": 1, "-3": 0}}, "ground_state": {"method": "r²SCAN+rVV10", "program": "our DFT code", "energy_above_hull_meV_per_atom": 5, "magnetic_order": "none"}, "notes_on_the_results": {"notes": ["Aligned by the mean electrostatic potential, HSE06's valence-band top lies 0.19 eV below r²SCAN+rVV10's, and its conduction-band bottom 0.07 eV above r²SCAN+rVV10's, whose gap is 0.31 eV with the supercell's settings. These values leave out spin–orbit coupling, which narrows the ground state's gap by 0.17 eV. Unless it is said below, a deep level stays put while those edges move, so its depth changes by that edge's shift.", "The level (0/−1) isn't settled: at a charge of 0, its hole might trap itself in so polar a crystal, and no distortion that would trap it was calculated. The level (−1/−2) isn't settled, since if the localised hole comes out too deep, it comes out too near the valence band. The crossing (−1/−3) doesn't depend on that, and lies 0.39 eV above the valence-band top. At the level (−2/−3) the hole is localised on a pair of Te that were 3.89 Å apart. Its energy is taken from the orbital that it empties, in the distorted cell with that orbital filled, since r²SCAN would spread it out, and moves with the valence-band top from r²SCAN to HSE06. In our tests holes that spread this far over their neighbours came out 0.2 to 0.3 eV too deep in a cell of the usual size. It isn't known whether the defect can turn positive.", "At a charge of −3, its 8 nearest Te (at first 3.19 to 3.70 Å away) move about 0.05 Å outwards. At a charge of −1, its 8 nearest Te (at first 3.19 to 3.70 Å away) move by up to 0.6 Å outwards and 0.2 Å inwards, and two Te have formed a bond of 2.87 Å. At a charge of −2 the defect has the localised hole. It is shared by two Te, which close from 3.89 to 3.48 Å and hold 30% of its orbital each.", "At a charge of +1 it or the atoms near it can rearrange, but the best such structure that was found misses being stable by 0.64 eV where it comes nearest: one Te atom nearby moves 2.2 Å towards the site, and then has 3 Te at 2.95 to 3.23 Å and 1 Y at 3.39 Å, and 5 atoms have between them formed 4 Te–Te bonds of 2.95 to 3.23 Å.", "These energies put the crystal 5 meV per atom above its competing phases of other formulas, which is within the functional's error, so it is taken as level with them, which narrows the chemical potentials' range or fixes them.", "At a charge of −1 or above, the vacancy's holes can bond the anions around it in many ways. So further starting structures brought those anions together, or moved one towards the empty site. The most promising new structures, if any, were also relaxed in r²SCAN+rVV10, and count where it finds them clearly lower. A still lower one isn't ruled out. Much of the conduction-band bottom lies on La, whose 4f levels r²SCAN+rVV10 misplaces, so the defect's levels are less sure than usual.", "These further numbers aren't settled. With a calculated band mass of 0.44 free-electron masses, a hydrogen-like model would bind the hole at a charge of 0 by roughly 0.017 eV.", "These numbers aren't settled, and are only for information. With the Fermi level at the valence-band top, the formation energy came out at 2.26 eV or less at a charge of 0. A bound isn't a run's energy, but that of the next charge with a weakly bound carrier added. Counted from the valence-band top, the runs put the level (−1/−2) at 0.24 eV.", "The size correction reaches 1.6 eV, so the energy at a charge of −3 is less sure. The level (−2/−3) lies so near the conduction-band bottom that the charge −3 may not be stable. The charge −2 is stable by only 0.15 eV, which is within this method's error, so it may not be stable at all. Only the nearest neighbours are listed, so longer bonds may be left out.", "The remaining notes are on the crystal's structure and ground state.", "In r²SCAN+rVV10, a gap as narrow as this crystal's is often half the real one, or less."]}, "run_times": {"this_property": ["Our DFT code, r²SCAN single point, 2 runs (10 atoms): 12 s (48 k-points) and 18 s (108 k-points) on 4 vCPUs (AMD EPYC).", "Our DFT code, r²SCAN single point with band energies (10 atoms, 80 k-points, bands at 102 k-points): 14 s on 16 vCPUs (AMD EPYC).", "Our DFT code, r²SCAN single point with band energies (10 atoms, 80 k-points, bands at 19 k-points): 16 s on 4 vCPUs (AMD EPYC).", "Our DFT code, HSE06 single point with band energies (10 atoms, 48 k-points, bands at 1 k-point): 4.0 min on 16 vCPUs (AMD EPYC).", "Our DFT code, r²SCAN single point with band energies (10 atoms, 81 k-points, bands at 4 k-points): 12 s on 4 vCPUs (AMD EPYC).", "Our DFT code, r²SCAN DFPT Γ-point phonons, permittivity and Born charges with their ground state (10 atoms, 108 k-points, further k-points of its own for the field's response): 1.9 min on 16 vCPUs (AMD EPYC).", "pydefect, finite-size charge corrections, 38 runs: 2 to 4 s each on 4 vCPUs, summing to 88 s.", "Its runs, timed or not, include those on the perfect crystal, and any on an element, but not those behind its hull of competing phases."]}}